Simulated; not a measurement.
{"step": "Ti(CH3C(CH2)CH3)(N(CH3)2)2Cl* → Ti(N(CH3)2)2Cl* + CH3C(CH2)CH3*", "face": "γ-TiAl(110)", "about": "Part of a network of reactions for the thermal atomic layer deposition of TiAl on itself. The slab was cut from the crystal at rev-vdW-DF2's lattice (a = 2.808, c = 4.064 Å), and is 8.4 Å thick, with its lowest 57% of atoms held and Al outermost. Its indices are those of the usual four-atom cell, whose a is √2 times that one. In rev-vdW-DF2 it had the lowest surface energy, by only 1 to 3%, of 8 endings of 5 low-index faces that aren't polar, each in its smallest cell, at chemical potentials midway between those of the film's equilibria with its two neighbouring solids. In rev-vdW-DF2's tests of this slab with Cl, CO and an adatom, a finer k-mesh than the energies' moved an energy of adsorption by up to 0.02 eV (1.3%), a wider cell (where the site was the same) by 0.02 eV (1.4%), and more held layers by 0.09 eV (6.0%), where the percentages are of those energies' mean size. The film is taken to be this form of the crystal, though it may grow in another, or be amorphous. The clean slab has no moment in rev-vdW-DF2, but r²SCAN+rVV10 has a magnetic state that is 5 meV an atom lower, which isn't used.", "method": "Plane-wave PAW DFT in our DFT code. rev-vdW-DF2 made the structures and vibrations, from starts that learned potentials proposed, and r²SCAN+rVV10, optB88-vdW and RPBE are single points on those structures. optB88-vdW is close kin to rev-vdW-DF2, so their agreement shows little, and RPBE has no dispersion, so it binds large fragments too weakly. A star marks what is adsorbed. Each fragment is alone in its cell on a clean face, where a film that grows is crowded and rough. Energies are electronic, with no zero-point energy unless they say so. The slab is Al64Ti48, with its lowest 64 atoms held, in a cell of 1.83 nm² by 27.5 Å, with a dipole correction. Its k-mesh is 2×2 shifted for structures and 2×2 shifted for energies, which are extrapolated from a Gaussian smearing of 0.2 eV. Each energy had a search for lower electronic states. rev-vdW-DF2's also tested for a magnet, and the other methods have spin only where it found one. Wavenumbers are with the slab held still, so by the reduced mass the stretch of a bond to one of its atoms is too low, by up to about half where that atom is much the lighter. Reactants and products are each at their lowest found, and apart, from runs that aren't among those timed here. Atoms count as bonded within 1.22 times the sum of their covalent radii plus 0.1 Å, and hollows of different stacking aren't told apart.", "search": "The learned potential PET-MAD began 32 scans, and refined the lowest, which it also tried at 24 other places. Another learned potential climbed from 32 copies of the lowest tops. DFT tried 3 of the lowest paths, and a lower one may exist. Moves between sites and conformers are taken to be faster than the step. One calculator jumped between all these structures, which is the likely cause of any warning on its trajectory's energy.", "known_errors": ["Against 15 barriers of small molecules on Ru, Rh, Ir and NiAl, derived from measurements (three are those of functionals that match molecular beams, one of them RPBE), the mean absolute error was 0.41 eV (46% of the mean size) in rev-vdW-DF2, 0.50 (55%) in r²SCAN+rVV10, 0.35 (39%) in optB88-vdW and 0.16 (18%) in RPBE. On average rev-vdW-DF2 put the 7 from the gas 0.56 eV (77%) too low, the 5 splittings on the surface 0.29 eV (31%) too low and the 3 recombinations 0.28 eV (22%) too high. In rev-vdW-DF2, 29 differences between them of over 0.2 eV (0.87 on average) were 58% off, and 86% had the right sign. So rev-vdW-DF2 missed our pass mark (0.2 eV and 25%, with differences under 50% off and 85% right in sign). RPBE met it. Trends between faces are barely tested. No measured case had a halogen, a precursor or a large ligand, or was on Mo or a silicide.", "In all 26 whole reactions that were checked against tabulated enthalpies (of metal halides, carbonyls and RuO₄), all four methods put the way from the gaseous precursor to the film too far uphill, by a mean 1.6 to 1.9 eV a molecule (47% to 57% of the mean size). Their spread doesn't show this error, and how it's shared among the steps is unknown.", "A random 162 steps were searched again on PET-MAD alone, about three times as hard and from another seed. In rev-vdW-DF2 its top was over 0.1 eV lower (about 14% of a typical barrier) in 24, and that much higher in 11. Only 10 of the lower ones were converged saddles that lead to the products, and those were at most 0.5 eV lower.", "As a test of the program alone, VASP made r²SCAN+rVV10 single points on the same structures for 1099 steps of smaller fragments without spin. Its barriers differed from our DFT code's by a mean 0.004 eV (0.6% of their mean size), and by at most 0.03."], "outcome": "The top is a saddle that was converged on DFT's forces, with a negative curvature along its mode. DFT relaxations from its two sides gave the structures before and after it. Those could stop at 0.05 eV/Å, so either may be a shelf and no true minimum.", "top_above_the_reactants_eV": {"rev-vdW-DF2": 0.56, "r²SCAN+rVV10": 0.65, "optB88-vdW": 0.55, "RPBE": 0.34, "range": "0.31 eV, 59% of their mean size (0.10 eV without RPBE)"}, "reaction_energy_eV": {"rev-vdW-DF2": -0.49, "r²SCAN+rVV10": -0.54, "optB88-vdW": -0.52, "RPBE": -1.2, "range": "0.71 eV, 103% of their mean size (0.05 eV without RPBE)", "signs": "agree"}, "rates": {"about": "By transition-state theory, at kT/h over the highest in free energy of the top and the two sides, with no tunnelling, diffusion or count of equivalent paths. Where two fragments meet, a constant is per site, and is to be multiplied by both coverages. The adsorbate's atoms vibrate harmonically on a rigid slab, with imaginary modes and those under 50 cm⁻¹ raised to that, which understates the entropy of what is loosely bound.", "°C": [200, 300, 400], "forward": {"rev-vdW-DF2_zero_point_change_to_the_top_eV": -0.04, "rev-vdW-DF2_prefactor_over_the_top_at_300_°C_per_s": "5.9e+13", "log10_rate_constant_per_s": {"rev-vdW-DF2": [8.1, 9.2, 9.9], "r²SCAN+rVV10": [7.3, 8.5, 9.3], "optB88-vdW": [8.2, 9.3, 10.0], "RPBE": [10.5, 11.2, 11.6], "range": [3.2, 2.7, 2.3], "range_without_RPBE": [0.9, 0.8, 0.7]}}, "backward": {"rev-vdW-DF2_zero_point_change_to_the_top_eV": -0.03, "rev-vdW-DF2_prefactor_over_the_top_at_300_°C_per_s": "2.0e+10", "log10_rate_constant_per_s": {"rev-vdW-DF2": [-0.6, 1.3, 2.6], "r²SCAN+rVV10": [-2.0, 0.2, 1.6], "optB88-vdW": [-0.8, 1.1, 2.5], "RPBE": [-5.7, -3.0, -1.0], "range": [5.1, 4.3, 3.6], "range_without_RPBE": [1.4, 1.1, 1.0]}}}, "in_rev-vdW-DF2": {"apart": {"Ti(CH3C(CH2)CH3)(N(CH3)2)2Cl*": "Ti to 4 Al and 1 Ti; C to 1 Al (×2); N to 1 Al (×2); Cl to 1 Al", "Ti(N(CH3)2)2Cl*": "Ti to 4 Al and 1 Ti; N to 1 Al (×2)", "CH3C(CH2)CH3*": "no bond to the slab"}, "along_the_path": {"before": {"eV_against_the_top_on_the_structures_mesh": -0.54, "parting_Ti1–C2_Å": 2.22, "bonded": "Ti to 4 Al and 1 Ti; C to 1 Al (×2); N to 1 Al (×2); Cl to 1 Al"}, "top": {"eV_against_the_top_on_the_structures_mesh": 0.0, "parting_Ti1–C2_Å": 3.98, "bonded": "Ti to 4 Al and 1 Ti; C to 2 Al; C to 1 Al; N to 1 Al (×2); Cl to 1 Al"}, "after": {"eV_against_the_top_on_the_structures_mesh": -0.9, "parting_Ti1–C2_Å": 5.23, "bonded": "Ti to 4 Al and 1 Ti; N to 1 Al (×2); Cl to 1 Al"}}, "at_the_top": {"bonds_to_the_slab_Å": {"Ti1–Ti(s)": [2.68], "Ti1–Al(s)": [2.77, 2.83, 2.83, 3.08], "C2–Al(s)": [2.41, 2.48], "C5–Al(s)": [2.08], "N18–Al(s)": [1.98], "N27–Al(s)": [1.99], "Cl32–Al(s)": [2.45]}, "own_bonds_Å": {"C2–C5": 1.48, "C5–C6": 1.52, "C5–C10": 1.52, "Ti1–N18": 2.16, "C14–N18": 1.47, "N18–C19": 1.48, "Ti1–N27": 2.19, "C23–N27": 1.48, "N27–C28": 1.48, "Ti1–Cl32": 2.41}, "bader_charge_e": -2.14, "bader_charges_e": {"Ti1": 1.16, "C2": -0.49, "C5": -0.45, "C6": 0.03, "C10": 0.02, "C14": 0.28, "N18": -1.36, "C19": 0.31, "C23": 0.3, "N27": -1.36, "C28": 0.29, "Cl32": -0.75}, "work_function_eV": {"clean": 4.27, "with_it": 3.84}, "d_band_centre_of_the_bonded_atoms_when_clean_eV": 1.13, "largest_move_of_a_slab_atom_Å": 0.22, "wavenumbers_cm-1": "97i 64 79 83 94 105 118 129 130 155 163 179 188 192 196 201 211 218 229 245 249 263 273 276 282 291 301 323 358 390 397 413 437 485 495 558 696 864 889 903 930 964 983 1002 1015 1032 1041 1069 1071 1087 1110 1123 1124 1192 1203 1210 1211 1336 1353 1374 1379 1382 1405 1409 1411 1416 1419 1421 1431 1434 1436 1437 1439 1442 1451 1452 2855 2864 2867 2876 2882 2892 2894 2922 2933 2934 2946 2959 2960 2971 3003 3010 3016 3021 3039 3048", "structure_Å": "Ti1 0.00 0.00 1.47; C2 0.84 -3.84 2.10; H3 0.83 -2.94 2.72; H4 -0.09 -4.41 2.18; C5 2.06 -4.68 2.23; C6 1.77 -6.09 2.73; H7 1.54 -6.06 3.81; H8 0.90 -6.53 2.22; H9 2.62 -6.77 2.58; C10 3.25 -4.08 2.96; H11 3.66 -3.19 2.48; H12 4.07 -4.81 3.02; H13 2.97 -3.81 4.00; C14 2.49 -0.80 2.74; H15 3.59 -0.78 2.90; H16 2.02 -0.94 3.74; H17 2.28 -1.66 2.10; N18 2.03 0.43 2.09; C19 2.46 1.59 2.89; H20 1.98 1.59 3.89; H21 2.21 2.53 2.39; H22 3.56 1.55 3.03; C23 -1.90 -2.00 2.97; H24 -2.93 -2.35 3.19; H25 -1.40 -2.81 2.43; H26 -1.39 -1.84 3.94; N27 -1.94 -0.77 2.15; C28 -2.87 0.16 2.82; H29 -2.51 0.43 3.83; H30 -3.87 -0.31 2.92; H31 -2.98 1.09 2.24; Cl32 -0.52 2.16 2.39; Ti(s) 0.07 -0.19 -1.20; Al(s) 2.44 0.62 0.17; Al(s) 0.12 2.37 0.03; Al(s) -2.29 -1.10 0.22; Al(s) 0.04 -2.76 0.10; Al(s) 2.28 -4.43 0.17"}}, "notes": ["Whatever has over nine atoms other than H is in a wider cell than the rest. Each energy is taken against its own cell's clean slab."], "doubts": ["Some of these results are doubtful; see the notes after them."], "notes_on_the_results": {"doubts": ["The top had the program's warning on its electronic state: unconfirmed nonmagnetic state."]}, "run_times": ["a search for a fragment's poses with the learned potential PET-MAD (144 atoms): 2,068 s on 16 vCPUs (AMD EPYC).", "a search for a step's saddles with the learned potential PET-MAD (144 atoms): 3,146 s on 16 vCPUs (Intel Xeon).", "rev-vdW-DF2 search for a saddle and its ends in our DFT code, with the learned potential PET-MAD choosing the steps (144 atoms): 1,871 s on 16 vCPUs (AMD EPYC).", "rev-vdW-DF2 relaxation of a slab in our DFT code (112 atoms): 58 s on 16 vCPUs (AMD EPYC).", "rev-vdW-DF2 single point on a slab in our DFT code, with a search for lower electronic states, 3 runs (112 to 144 atoms): 32 to 752 s each on 16 vCPUs (AMD EPYC).", "r²SCAN+rVV10 single point on a slab in our DFT code, with a search for lower electronic states, 2 runs (112 to 144 atoms): 96 to 178 s each on 16 vCPUs (AMD EPYC).", "optB88-vdW single point on a slab in our DFT code, with a search for lower electronic states, 2 runs (112 to 144 atoms): 53 to 164 s each on 16 vCPUs (AMD EPYC, Intel Xeon).", "RPBE single point on a slab in our DFT code, with a search for lower electronic states, 2 runs (112 to 144 atoms): 35 to 95 s each on 16 vCPUs (AMD EPYC, Intel Xeon).", "searches for saddles and their ends with a learned potential, and not DFT (144 atoms): 37 s on one shared H100.", "rev-vdW-DF2 force constants of an adsorbate by finite differences in our DFT code, 6 runs (144 atoms): 971 to 2,098 s each on 16 vCPUs (AMD EPYC, Intel Xeon)."]}